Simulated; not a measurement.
{"formula": "NdPS", "space_group": "Pnma", "property": "point defect", "of": {"defect": "As on S's site", "site": ["S", "4c", 0.4844, 0.25, 0.6894]}, "method": {"name": "r²SCAN supercell at one k-point, searched from several starting structures in PBEsol, corrected for its size, and set against HSE06's band edges", "program": "VASP 6.6.1, with our DFT code for the band edges and the permittivity, and pydefect 0.10.1 for the correction", "known_error": "Twenty-four acceptors' levels were 0.26 eV from measured ones on average, and mostly too deep; formation energies were 0.5 eV off for Schottky and Frenkel pairs, nearly all in halides, and a like calculation of neutral oxygen vacancies was 0.8 eV off."}, "notes": ["The remaining notes are on the crystal's structure and ground state.", "Nd is calculated as trivalent, with its 4f electrons held in the core, so their moment and levels are left out. Its PAW file is pslibrary's, regenerated with an added f projector that was set by agreement with VASP."], "caution": "Some of these results are doubtful; see the notes after them.", "structure": {"cell": {"a": 5.586, "b": 5.517, "c": 17.196}, "sites": [["Nd", "4c", 0.0164, 0.25, 0.148], ["Nd", "4c", 0.483, 0.25, 0.8626], ["P", "8d", 0.1949, 0.5451, 0.9972], ["S", "4c", 0.0124, 0.25, 0.3175], ["S", "4c", 0.4844, 0.25, 0.6894]], "relaxed_in": "r²SCAN", "starting_structure": "a calculated one from the Materials Project"}, "values": {"host_band_gap_eV": 0.76, "stable_charges": [1, 0, -1], "transition_levels": [{"charges": "+1/0", "above_valence_band_eV": 0.16, "below_conduction_band_eV": 0.6}, {"charges": "0/-1", "above_valence_band_eV": 0.54, "below_conduction_band_eV": 0.22}], "formation_energy_with_fermi_level_at_valence_band_top_eV": {"+1": 1.11, "0": 1.27, "-1": 1.81}, "formation_energy_with_fermi_level_in_mid_gap_eV": 1.27, "growth_for_these_energies": {"favours_the_defect": "most", "chemical_potentials_from_elements_at_0_K_eV": {"As": -0.11, "S": -1.84}, "in_equilibrium_with": ["solid NdP₅ from the Materials Project", "solid NdP from the Materials Project", "solid NdAsS from the Materials Project"]}, "unpaired_electrons": {"+1": 0, "0": 1, "-1": 0}, "capture_of_a_carrier": {"charge_before": -1, "captures": "hole", "zero_phonon_line_eV": 0.54, "relaxation_energy_eV": 0.21, "mean_phonon_energy_meV": 14, "huang_rhys_factor": 15.2, "classical_barrier_to_nonradiative_capture_eV": 0.13, "emission_peak_if_radiative_eV": 0.33, "emission_width_at_300_K_eV": 0.25}}, "ground_state": {"method": "r²SCAN", "program": "our DFT code", "energy_above_hull_meV_per_atom": 0, "magnetic_order_without_4f_moments": "none"}, "notes_on_the_results": {"notes": ["Charges from +1 to −1 were calculated, in a supercell of 96 atoms whose images lie 11.2 Å apart. There, at one mean-value k-point, away from Γ, VASP relaxed ten defect structures with PBEsol, and then, with r²SCAN, the best at each charge that the defect held. A relaxation stops, often at its first step in the second functional, once it is predicted to gain under 4 meV more in the first or 8 meV in the second, and that gain is counted. One that runs out of steps may have up to 50 meV left. The size correction (after Kumagai and Oba) uses a static permittivity of 15.6 to 17.6 by axis. Of two sites it is on the one that is lowest at a charge of −1, by 0.09 eV in PBEsol. Its other charges were started only there, and on another site its levels may differ.", "Aligned by the mean electrostatic potential, HSE06's valence-band top lies 0.26 eV below r²SCAN's, and its conduction-band bottom level with r²SCAN's, whose gap is 0.50 eV with the supercell's settings. The 4f electrons of Nd are held in the core, so any band edge, level or trapping that they would bring is left out. Unless it is said below, a deep level stays put while those edges move, so its depth changes by that edge's shift.", "At a charge of −1, it has 5 Nd at 2.85 to 2.96 Å, where S had 5 Nd at 2.85 to 2.98 Å. At a charge of 0, with one unpaired electron and 51% of the atoms' spin on one As, it has 5 Nd at 2.88 to 3.21 Å and 1 S at 3.51 Å, where S had 5 Nd at 2.85 to 2.98 Å and 1 S at 3.49 Å. At a charge of +1, it has 1 S at 2.37 Å and 4 Nd at 2.88 to 3.10 Å, where S had 5 Nd at 2.85 to 2.98 Å (of which 1 Nd is now 3.41 Å away), and lies 0.5 Å off the site.", "At a charge of −1 the defect can capture a hole from the valence-band top, which frees 0.54 eV. The atoms then move, by 2.6 amu^½ Å in mass-weighted distance, and give 0.21 eV to phonons, so the emission peaks at 0.33 eV. Of that relaxation, 0.04 eV is the correction for the cell's size, mostly for the ions' polarisation beyond it. The motion and its forces are only those within the cell. By the forces that set off that motion, the phonons' mean energy is 14 meV, and so the Huang–Rhys factor is 15. That makes the band 0.13 eV wide at half its height in the cold, and 0.25 eV at 300 K. The two states' parabolas cross 0.13 eV up, which is the classical barrier to capture without light. Any error in HSE06's gap passes into these energies. Stiff modes rule the phonons' mean energy, so the Huang–Rhys factor is a lower bound. In our tests in GaN, this method's emission peaks were 0.15 to 0.9 eV too low.", "The level (+1/0) lies inside r²SCAN's own valence band, and would leave the gap if it moved with that edge to HSE06's. Only the nearest neighbours are listed, so longer bonds may be left out.", "The remaining notes are on the crystal's structure and ground state.", "Learned potentials relaxed some other structures of this formula and put them higher, and DFT didn't calculate them, so one may still be lower.", "In r²SCAN, a gap as narrow as this crystal's is often half the real one, or less."]}, "run_times": {"this_property": ["Our DFT code, r²SCAN single point (24 atoms, 18 k-points): 12 s on 4 vCPUs (AMD EPYC).", "Our DFT code, HSE06 single point with band energies (24 atoms, 36 k-points, bands at 5 k-points): 7.1 min on 32 vCPUs (AMD EPYC).", "Our DFT code, r²SCAN single point with band energies (24 atoms, 36 k-points, bands at 4 k-points): 25 s on 4 vCPUs (AMD EPYC).", "Our DFT code, r²SCAN DFPT Γ-point phonons, permittivity and Born charges with their ground state (24 atoms, 50 k-points, 6×6×6 k-mesh for the field's response in a reduced basis): 22 min on 16 vCPUs (AMD EPYC).", "pydefect, finite-size charge corrections, 34 runs: 2 to 5 s each on 4 vCPUs (AMD EPYC), summing to 1.7 min.", "Its runs, timed or not, include those on the perfect crystal, and any on an element, but not those behind its hull of competing phases."]}}